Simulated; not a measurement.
{"formula": "C24H48N2O2", "space_group": "P-1", "property": "spin–orbit splittings at the band edges", "method": {"name": "r²SCAN with spin–orbit coupling", "program": "dft", "known_error": "In our tests on 11 semiconductors with no atom heavier than tellurium, r²SCAN's split-off energies were typically 5% under the measured ones (in Carrier and Wei, arXiv:cond-mat/0403409), while its gaps are usually too narrow, and its spin splittings have had only one test against measurement (Sakano et al., arXiv:1205.3005)."}, "notes": ["The bands, and so the gap, were made self-consistent with spin–orbit coupling, with no atom moved.", "The crystal has an inversion, which with time reversal keeps every level twofold, so no band's spins are split.", "Coordinates of k are in the reciprocal axes of the conventional cell.", "The remaining notes are on the crystal's structure and ground state.", "In a crystal of molecules, the gap in r²SCAN+rVV10 was typically 35 to 45% narrower than by G₀W₀ in our tests."], "values": {"r²SCAN_gap_without_the_coupling_eV": 4.61, "r²SCAN_gap_with_the_coupling_eV": 4.61, "valence_top_at": "near k = (0.5, 0.08, 0.5)", "conduction_bottom_at": "near k = (−0.1, 0.23, 0.04)", "valence_spin_splitting_meV": 0, "valence_spin_splitting_coefficient_α_eV_Å": 0, "conduction_spin_splitting_meV": 0, "conduction_spin_splitting_coefficient_α_eV_Å": 0}, "structure": {"cell": {"a": 5.094, "b": 10.122, "c": 11.069, "alpha": 84.75, "beta": 79.75, "gamma": 80.05}, "sites": [["C", "2i", 0.0159, 0.4105, 0.1563], ["C", "2i", 0.0161, 0.1817, 0.2664], ["C", "2i", 0.0494, 0.6668, 0.72], ["C", "2i", 0.3122, 0.3701, 0.1011], ["C", "2i", 0.3102, 0.1383, 0.2086], ["C", "2i", 0.3493, 0.3495, 0.5907], ["C", "2i", 0.3794, 0.2191, 0.0873], ["C", "2i", 0.3734, 0.8963, 0.288], ["C", "2i", 0.3653, 0.211, 0.5438], ["C", "2i", 0.3868, 0.7562, 0.2438], ["C", "2i", 0.3867, 0.1009, 0.647], ["C", "2i", 0.4066, 0.6471, 0.348], ["H", "2i", 0.0291, 0.8725, 0.644], ["H", "2i", 0.032, 0.4809, 0.8338], ["H", "2i", 0.0688, 0.3618, 0.3446], ["H", "2i", 0.1128, 0.8472, 0.793], ["H", "2i", 0.1102, 0.6131, 0.907], ["H", "2i", 0.1219, 0.9719, 0.1007], ["H", "2i", 0.164, 0.3717, 0.6579], ["H", "2i", 0.1855, 0.9194, 0.3538], ["H", "2i", 0.2622, 0.6392, 0.6795], ["H", "2i", 0.1902, 0.2063, 0.5005], ["H", "2i", 0.2026, 0.1147, 0.7162], ["H", "2i", 0.2121, 0.7537, 0.1994], ["H", "2i", 0.2228, 0.6622, 0.4173], ["H", "2i", 0.2612, 0.1918, 0.0225], ["H", "2i", 0.3593, 0.4233, 0.0115], ["H", "2i", 0.3367, 0.4272, 0.5156], ["H", "2i", 0.4007, 0.0026, 0.611], ["H", "2i", 0.4164, 0.5487, 0.3124], ["H", "2i", 0.44, 0.1585, 0.2722], ["H", "2i", 0.4394, 0.4, 0.1607], ["H", "2i", 0.4337, 0.2631, 0.8274], ["H", "2i", 0.4068, 0.8105, 0.9507], ["H", "2i", 0.4566, 0.8068, 0.5283], ["H", "2i", 0.4538, 0.0217, 0.8735], ["O", "2i", 0.0282, 0.0427, 0.9439], ["N", "2i", 0.3617, 0.9951, 0.1819]], "relaxed_in": "r²SCAN+rVV10", "starting_structure": "a measured one from the Crystallography Open Database"}, "ground_state": {"method": "r²SCAN+rVV10", "program": "dft", "energy_above_hull_meV_per_atom": 99, "magnetic_order": "none"}, "notes_on_the_results": {"notes": ["Without the coupling, neither edge is a threefold level that lies clear of the other bands, so no split-off energy is given.", "The remaining notes are on the crystal's structure and ground state.", "Its volume ends 6% smaller than in the measured structure from which it began. The calculation leaves out thermal and zero-point expansion."]}, "run_times": {"this_property": ["r²SCAN single point, 2 runs (76 atoms): 9 s (20 k-points) and 19 s (84 k-points) on 16 vCPUs (AMD EPYC).", "r²SCAN single point with band energies, 2 runs (76 atoms, 20 k-points): 19 s (bands at 61 k-points) and 24 s (bands at 75 k-points) on 16 vCPUs (AMD EPYC).", "r²SCAN+SOC single point with band energies (76 atoms, 20 k-points, with a search for the band edges over many further k-points): 29 s on 16 vCPUs (AMD EPYC).", "Together these used 27 vCPU-minutes."]}}